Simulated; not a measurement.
{"formula": "Ca4YPd5", "space_group": "P4/mmm", "property": "relaxed structure and formation energy", "method": {"name": "r²SCAN", "program": "dft", "known_error": "On alloys and other crystals with few anions or none in our tests, it missed measured formation enthalpies by 0.05 eV per atom and volumes by 1.5% on average. Its competing phases and elements may have used any of our builds. Put on one zero, their energies agreed within 0.13 meV per atom in nine of ten, but about one magnetic run in fifty ended in another state."}, "notes": ["A learned potential took the relaxation's first steps, and DFT finished it. No distortion of lower symmetry was looked for, except any that an order of spins or orbitals brings, so the crystal may be unstable against one.", "The hull is built from a list of measured and predicted phases of these elements, in the same method. Most of those were relaxed by a learned potential and then loosely by DFT, which in a few left the potential's cell as it was.", "In our tests the cohesive energies of 22 transition metals missed by 0.4 eV per atom on average, and a compound carries its elements' errors in proportion.", "The states at the Fermi level are averaged over about 0.1 eV.", "A label such as Ca1 counts that element's sites, in the structure's order.", "The formation energy is relative to fcc Ca, hcp Y (ferromagnetic in r²SCAN, unlike the real metal; the moments lower that metal by about 40 meV per Y atom) and fcc Pd (ferromagnetic in r²SCAN, unlike the real metal; the moments lower that metal by about 10 meV per Pd atom).", "Our list of phases has no other structure of this formula, so none was compared."], "structure": {"cell": {"a": 3.503, "c": 17.586}, "sites": [["Ca", "2g", 0, 0, 0.2016], ["Ca", "2g", 0, 0, 0.4005], ["Y", "1a", 0, 0, 0], ["Pd", "1d", 0.5, 0.5, 0.5], ["Pd", "2h", 0.5, 0.5, 0.0923], ["Pd", "2h", 0.5, 0.5, 0.3005]], "relaxed_in": "r²SCAN", "before_relaxation": {"source": "a calculated one from the Alexandria database", "space_group": "P4/mmm", "cell": {"a": 3.535, "c": 17.622}, "sites": [["Ca", "2g", 0, 0, 0.2022], ["Ca", "2g", 0, 0, 0.4006], ["Y", "1a", 0, 0, 0], ["Pd", "1d", 0.5, 0.5, 0.5], ["Pd", "2h", 0.5, 0.5, 0.093], ["Pd", "2h", 0.5, 0.5, 0.3007]]}}, "values": {"formation_energy_eV_per_atom": -0.721, "energy_above_hull_meV_per_atom": 3, "cohesive_energy_eV_per_atom": 4.02, "band_gap_eV": 0.0, "states_at_fermi_level_per_eV_per_atom": 0.35, "unenhanced_sommerfeld_coefficient_mJ_per_K2_per_mol_of_atoms": 0.83, "density_g_per_cm3": 6.01, "volume_Å3_per_atom": 21.58, "magnetic_order": "none", "dimensions_of_bonding": 3, "is_polar": false, "nearest_neighbours_Å": {"Y–Pd": 2.96, "Ca–Pd": 3.03}, "neighbours": {"Ca1": "8 Pd (4 at 3.03 and 4 at 3.14 Å), 5 Ca at 3.50 Å and 1 Y at 3.54 Å", "Ca2": "8 Pd (4 at 3.03 and 4 at 3.04 Å) and 6 Ca at 3.50 Å", "Y": "8 Pd at 2.96 Å, 4 Y at 3.50 Å and 2 Ca at 3.54 Å", "Pd1": "8 Ca at 3.03 Å and 6 Pd (4 at 3.50 and 2 at 3.51 Å)", "Pd2": "4 Y at 2.96 Å, 4 Ca at 3.14 Å and 5 Pd (1 at 3.25 and 4 at 3.50 Å)", "Pd3": "8 Ca (4 at 3.03 and 4 at 3.04 Å) and 5 Pd (4 at 3.50 and 1 at 3.51 Å)"}, "lowest_mixture_of_other_formulas": [{"formula": "Ca2YPd3", "space_group": "Cmmm", "share_of_atoms": 0.6, "formation_energy_eV_per_atom": -0.76, "structure_is_from": "Alexandria"}, {"formula": "CaPd", "space_group": "Cmcm", "share_of_atoms": 0.4, "formation_energy_eV_per_atom": -0.67, "structure_is_by_analogy": true}], "energy_above_that_mixture_meV_per_atom": 3}, "notes_on_the_results": {"notes": ["The relaxed crystal is itself among the listed phases, one from OQMD.", "No lower state came from starting with parallel spins."]}, "run_times": {"relaxation_and_ground_state": ["The learned potential PET-MAD, first guess at the structure, which DFT may not use (10 atoms): 9 s on 4 vCPUs (Intel Xeon).", "r²SCAN single point, 5 runs (10 atoms): from 11 s (144 k-points, light settings) to 23 s (392 k-points) on 4 vCPUs (AMD EPYC), summing to 87 s.", "r²SCAN relaxation (10 atoms, 256 k-points, 4 steps): 9 s on 16 vCPUs (AMD EPYC).", "r²SCAN single point with band energies (10 atoms, 256 k-points, bands at 130 k-points): 15 s on 16 vCPUs (AMD EPYC).", "Together these used 13 vCPU-minutes."]}}